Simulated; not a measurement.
{"formula": "SrTiIr2Al", "space_group": "I-4m2", "property": "electric field gradients and quadrupole couplings", "method": {"name": "r²SCAN", "program": "dft", "known_error": "These runs use's own PAW data, which differ from the ground state's."}, "notes": ["The gradients are for atoms at rest. Vzz is the tensor's principal value of largest size. A coupling is the size of eQVzz/h, for the isotope's tabulated quadrupole moment Q (Stone, IAEA, INDC(NDS)-0833, 2021).", "Spin–orbit coupling is left out, which can move the gradients at and beside Ir. In our tests it moved some heavy elements' by next to nothing, and Bi's in Bi₂Se₃ by over half."], "caution": "Some of these results are doubtful; see the notes after them.", "values": {"sites": {"Sr": {"Vzz_1e21_V_per_m2": 5.21, "asymmetry": 0.0, "isotope": "87Sr", "quadrupole_coupling_size_MHz": 38.5, "highest_NQR_line_MHz": 6.41}, "Ti": {"Vzz_1e21_V_per_m2": 2.54, "asymmetry": 0.0, "isotope": "49Ti", "quadrupole_coupling_size_MHz": 15.2, "highest_NQR_line_MHz": 3.25}, "Ir": {"Vzz_1e21_V_per_m2": -20.9, "asymmetry": 0.9, "Vzz_axis": "along c (towards a neighbouring Ir)", "isotope": "191Ir", "quadrupole_coupling_size_MHz": 412, "highest_NQR_line_MHz": 233}, "Al": {"Vzz_1e21_V_per_m2": 0.67, "asymmetry": 0.0, "isotope": "27Al", "quadrupole_coupling_size_MHz": 2.37, "highest_NQR_line_MHz": 0.711}}}, "structure": {"cell": {"a": 4.184, "c": 11.112}, "sites": [["Sr", "2a", 0, 0, 0], ["Ti", "2c", 0, 0.5, 0.25], ["Ir", "4e", 0, 0, 0.381], ["Al", "2d", 0, 0.5, 0.75]], "relaxed_in": "r²SCAN", "starting_structure": "a calculated one from the Alexandria database"}, "ground_state": {"method": "r²SCAN", "program": "dft", "energy_above_hull_meV_per_atom": 85, "magnetic_order": "none"}, "notes_on_the_results": {"notes": ["By Löwdin's projections in the DFT code, Ir's d orbitals hold 8.15 electrons, and dxy + dx²−y² − (dxz + dyz)/2 − dz² is +0.16, with z along the axis of Vzz. These counts move charge from anions to cations, so they compare only between sites with like neighbours, and to about 0.03 electron. A positive imbalance makes Vzz more positive, but uneven p orbitals, which aren't counted, often outweigh it.", "The gradient at Ir is less sure than the known error says.", "At Sr, Ti and Al, a coarser mesh of k-points may change the gradient by up to a quarter, or by 0.04 × 10²¹ V/m² where it is small.", "Where the asymmetry is near 1, Vzz's sign and axis say little."]}, "run_times": {"this_property": ["r²SCAN single point with electric field gradients (5 atoms, 4,000 k-points): 1.8 min on 4 vCPUs (Intel Xeon).", "r²SCAN single point with electric field gradients on a coarser k-mesh as a check (5 atoms, 1,944 k-points): 20 s on 4 vCPUs (Intel Xeon).", "r²SCAN single point (5 atoms, 864 k-points): 16 s on 4 vCPUs (AMD EPYC).", "Together these used 9.5 vCPU-minutes."]}}